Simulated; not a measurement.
{"formula": "Pb4V2O4(Se2O5)(SeO3)4", "space_group": "Fdd2", "property": "formation and cohesive energy", "units": {"formation energy": "eV per atom", "cohesive energy": "eV per atom"}, "notes": ["The measured volume is a single paper's, mostly at room temperature, and other papers' can differ from it by 1 or 2%.", "These energies are for 0 K, without zero-point motion, and without spin–orbit coupling unless their method names it.", "The starting structure is a measured one from the Crystallography Open Database, with 66 atoms in the primitive cell.", "The ground states with a U are in PBE+U (U = 2.4 eV on V).", "A method without structure_from relaxed the crystal itself. Its time sums all of its runs on this crystal, with any search of magnetic orders. A method with structure_from starts from that ground state, whose runs its time leaves out, and so does one with relaxed_again_from, which then relaxes the crystal by its own method. Runs on elements and free atoms, which many crystals share, are mostly left out too. Machines differ, so like runs' times can differ severalfold. K-points are counted before symmetry."], "calculated": {"the local density approximation": [{"method": "LDA", "program": "our DFT code", "notes": ["Its PAW files were made for PBE, and in tests two programs' LDA formation energies typically differed by 0.01 eV per atom, and by 0.02 in oxides."], "values": {"formation energy": -1.496}, "volume_above_measured_percent": -7.1, "vCPU_hours": 1.3, "longest_run": "Our DFT code, LDA single point with band energies (66 atoms, 12 k-points, bands at 42 k-points): 51 s on 16 vCPUs (AMD EPYC)"}], "GGAs": [{"method": "BLYP", "program": "our DFT code", "values": {"formation energy": -1.288}, "volume_above_measured_percent": 18.2, "vCPU_hours": 1.4, "longest_run": "Our DFT code, BLYP single point with band energies (66 atoms, 9 k-points, bands at 40 k-points): 87 s on 16 vCPUs (AMD EPYC)"}, {"method": "PBE", "program": "VASP 6.6.1", "values": {"formation energy": -1.254}, "volume_above_measured_percent": 10.2}, {"method": "PBE", "program": "our DFT code", "values": {"formation energy": -1.258}, "volume_above_measured_percent": 10.2, "vCPU_hours": 1.5, "longest_run": "Our DFT code, PBE single point with band energies (66 atoms, 9 k-points, bands at 40 k-points): 64 s on 16 vCPUs (AMD EPYC)"}, {"method": "PBEsol", "program": "our DFT code", "values": {"formation energy": -1.299}, "volume_above_measured_percent": -0.1, "vCPU_hours": 1.1, "longest_run": "Our DFT code, PBEsol single point with band energies (66 atoms, 9 k-points, bands at 42 k-points): 56 s on 16 vCPUs (AMD EPYC)"}, {"method": "PBEsol", "program": "VASP 6.6.1", "values": {"formation energy": -1.298}, "volume_above_measured_percent": 0.0}, {"method": "revPBE", "program": "our DFT code", "caution": "Some of these results are doubtful; see the notes after them.", "values": {"formation energy": -1.147}, "volume_above_measured_percent": 32.2, "vCPU_hours": 1.7, "longest_run": "Our DFT code, revPBE relaxation (66 atoms, 9 k-points, 13 steps): 73 s on 16 vCPUs (Intel Xeon)", "notes_on_the_results": {"notes": ["Its relaxation moved far from the starting structure, so its bonding may differ from the real crystal's."]}}, {"method": "RPBE", "program": "our DFT code", "caution": "Some of these results are doubtful; see the notes after them.", "values": {"formation energy": -1.152}, "volume_above_measured_percent": 35.2, "vCPU_hours": 1.6, "longest_run": "Our DFT code, RPBE relaxation (66 atoms, 9 k-points, 14 steps): 83 s on 16 vCPUs (Intel Xeon)", "notes_on_the_results": {"notes": ["Its relaxation moved far from the starting structure, so its bonding may differ from the real crystal's."]}}], "GGAs with dispersion forces": [{"method": "BEEF-vdW", "program": "VASP 6.6.1", "values": {"formation energy": -1.268}, "volume_above_measured_percent": 11.4}, {"method": "optB86b-vdW", "program": "VASP 6.6.1", "values": {"formation energy": -1.36}, "volume_above_measured_percent": -0.5}, {"method": "optB88-vdW", "program": "VASP 6.6.1", "values": {"formation energy": -1.407}, "volume_above_measured_percent": 0.8}, {"method": "PBE+D3", "program": "our DFT code", "caution": "Some of these results are doubtful; see the notes after them.", "values": {"formation energy": -1.283}, "volume_above_measured_percent": 2.9, "vCPU_hours": 1.7, "longest_run": "Our DFT code, PBE+D3 single point with band energies (66 atoms, 9 k-points, bands at 42 k-points): 88 s on 16 vCPUs (Intel Xeon)", "notes_on_the_results": {"notes": ["D3's coefficients change steeply with this crystal's size, which may have given it a false cell, energy, modulus or magnetic order."]}}, {"method": "rev-vdW-DF2", "program": "VASP 6.6.1", "values": {"formation energy": -1.349}, "volume_above_measured_percent": 0.3}, {"method": "revPBE+D3", "program": "our DFT code", "caution": "Some of these results are doubtful; see the notes after them.", "values": {"formation energy": -1.205}, "volume_above_measured_percent": 4.6, "vCPU_hours": 1.7, "longest_run": "Our DFT code, revPBE+D3 single point with band energies (66 atoms, 9 k-points, bands at 42 k-points): 92 s on 16 vCPUs (Intel Xeon)", "notes_on_the_results": {"notes": ["D3's coefficients change steeply with this crystal's size, which may have given it a false cell, energy, modulus or magnetic order."]}}, {"method": "rVV10", "program": "VASP 6.6.1", "values": {"formation energy": -1.379}, "volume_above_measured_percent": 1.7}, {"method": "vdW-DF-cx", "program": "VASP 6.6.1", "values": {"formation energy": -1.308}, "volume_above_measured_percent": -1.6}, {"method": "vdW-DF2", "program": "VASP 6.6.1", "values": {"formation energy": -1.43}, "volume_above_measured_percent": 9.6}, {"method": "vdW-DF3-opt2", "program": "VASP 6.6.1", "values": {"formation energy": -1.377}, "volume_above_measured_percent": -0.9}], "meta-GGAs": [{"method": "LAK", "program": "VASP 6.6.1", "values": {"formation energy": -1.435}, "volume_above_measured_percent": 4.1, "notes_on_the_results": {"notes": ["Its formation energy is from fcc Pb (space group Fm-3m), bcc V (space group Im-3m, antiferromagnetic in LAK, unlike the real metal), trigonal Se (space group P3_121) and O₂ molecules."]}}, {"method": "MS2", "program": "VASP 6.6.1", "values": {"formation energy": -1.272}, "volume_above_measured_percent": 1.6}, {"method": "revTPSS", "program": "VASP 6.6.1", "notes": ["In our tests this functional took one or more elements, which it isn't run on, to energies that seem too low by over 0.1 eV per atom. A compound could do the same."], "values": {"formation energy": -1.219}, "volume_above_measured_percent": 3.1}, {"method": "r²SCAN", "program": "our DFT code", "values": {"formation energy": -1.356, "cohesive energy": 4.25}, "volume_above_measured_percent": 1.4, "vCPU_hours": 1.7, "longest_run": "Our DFT code, r²SCAN relaxation (66 atoms, 9 k-points, 8 steps): 77 s on 16 vCPUs (Intel Xeon)"}, {"method": "r²SCAN", "program": "VASP 6.6.1", "values": {"formation energy": -1.363, "cohesive energy": 4.23}, "volume_above_measured_percent": 1.5}, {"method": "r²SCAN+D3", "program": "our DFT code", "values": {"formation energy": -1.373}, "volume_above_measured_percent": -1.4, "vCPU_hours": 2.2, "longest_run": "Our DFT code, r²SCAN+D3 relaxation (66 atoms, 9 k-points, 10 steps): 2.2 min on 16 vCPUs (Intel Xeon)"}, {"method": "r²SCAN+D4", "program": "our DFT code", "values": {"formation energy": -1.397}, "volume_above_measured_percent": -1.2, "vCPU_hours": 1.9, "longest_run": "Our DFT code, r²SCAN+D4 single point (66 atoms, 45 k-points): 73 s on 16 vCPUs (Intel Xeon)"}, {"method": "r²SCAN+rVV10", "program": "our DFT code", "values": {"formation energy": -1.399, "cohesive energy": 4.38}, "volume_above_measured_percent": -2.6, "vCPU_hours": 1.6, "longest_run": "Our DFT code, r²SCAN+rVV10 single point (66 atoms, 45 k-points): 75 s on 16 vCPUs (Intel Xeon)"}, {"method": "SCAN", "program": "VASP 6.6.1", "values": {"formation energy": -1.363}, "volume_above_measured_percent": 0.1, "notes_on_the_results": {"notes": ["Its formation energy is from fcc Pb (space group Fm-3m), bcc V (space group Im-3m, ferromagnetic in SCAN, unlike the real metal), trigonal Se (space group P3_121) and O₂ molecules."]}}, {"method": "r²SCAN+rVV10, corrected for spin–orbit coupling", "program": "our DFT code", "structure_from": "r²SCAN+rVV10", "spin_orbit_shift_from": {"formation energy": "r²SCAN+rVV10+SOC in our DFT code"}, "values": {"formation energy": -1.354}, "vCPU_hours": 0.45, "longest_run": "Our DFT code, r²SCAN+rVV10+SOC single point with band energies (66 atoms, 9 k-points, bands at 11 k-points): 1.7 min on 16 vCPUs (AMD EPYC)"}, {"method": "r²SCAN, corrected for spin–orbit coupling", "program": "our DFT code", "structure_from": "r²SCAN", "spin_orbit_shift_from": {"formation energy": "r²SCAN+SOC in our DFT code"}, "values": {"formation energy": -1.312}, "vCPU_hours": 0.52, "longest_run": "Our DFT code, r²SCAN+SOC single point with band energies (66 atoms, 9 k-points, bands at 10 k-points): 2.0 min on 16 vCPUs (AMD EPYC)"}], "functionals with a Hubbard U": [{"method": "PBE+U", "program": "our DFT code", "is_fitted_to_such_measurements": true, "notes": ["The reference energies of O₂, F₂, Cl₂ and each metal with a U, and most values of U, were fitted to measured formation enthalpies, which may have included this crystal's."], "values": {"formation energy": -1.519}, "volume_above_measured_percent": 10.3, "vCPU_hours": 1.6, "longest_run": "Our DFT code, PBE+U single point with band energies (66 atoms, 45 k-points, bands at 40 k-points): 91 s on 16 vCPUs (AMD EPYC)"}], "hybrid functionals": [{"method": "B3LYP", "program": "our DFT code", "values": {}, "volume_above_measured_percent": 12.9, "vCPU_hours": 6.2, "longest_run": "Our DFT code, B3LYP relaxation (66 atoms, 9 k-points, 14 steps): 7.2 min on 32 vCPUs (AMD EPYC)"}, {"method": "HSE06", "program": "our DFT code", "values": {"formation energy": -1.24}, "volume_above_measured_percent": 7.0, "vCPU_hours": 4.6, "longest_run": "Our DFT code, HSE06 relaxation (66 atoms, 9 k-points, 12 steps): 4.0 min on 32 vCPUs (AMD EPYC)", "notes_on_the_results": {"notes": ["Its formation energy is from fcc Pb (space group Fm-3m), bcc V (space group Im-3m, ferromagnetic in the lowest state that our search found in HSE06, unlike the real metal; the moments lower it by about 35 meV per atom), trigonal Se (space group P3_121) and O₂ molecules."]}}, {"method": "HSE06+D3", "program": "our DFT code", "values": {"formation energy": -1.248}, "volume_above_measured_percent": -2.0, "vCPU_hours": 4.2, "longest_run": "Our DFT code, HSE06+D3 relaxation (66 atoms, 9 k-points, 9 steps): 2.8 min on 32 vCPUs (AMD EPYC)", "notes_on_the_results": {"notes": ["Its formation energy is from fcc Pb (space group Fm-3m), bcc V (space group Im-3m, ferromagnetic in the lowest state that our search found in HSE06+D3, unlike the real metal; the moments lower it by about 35 meV per atom), trigonal Se (space group P3_121) and O₂ molecules."]}}, {"method": "HSEsol", "program": "our DFT code", "values": {"formation energy": -1.288}, "volume_above_measured_percent": -0.8, "vCPU_hours": 27, "longest_run": "Our DFT code, HSEsol relaxation (66 atoms, 9 k-points, 8 steps): 43 min on 32 vCPUs (AMD EPYC)", "notes_on_the_results": {"notes": ["Its formation energy is from fcc Pb (space group Fm-3m), bcc V (space group Im-3m, ferromagnetic in the lowest state that our search found in HSEsol, unlike the real metal), trigonal Se (space group P3_121) and O₂ molecules."]}}, {"method": "PBE0", "program": "our DFT code", "values": {}, "volume_above_measured_percent": 6.5, "vCPU_hours": 5.5, "longest_run": "Our DFT code, PBE0 relaxation (66 atoms, 9 k-points, 13 steps): 4.9 min on 32 vCPUs (AMD EPYC)"}, {"method": "r²SCAN0", "program": "our DFT code", "values": {}, "volume_above_measured_percent": 0.7, "vCPU_hours": 4.8, "longest_run": "Our DFT code, r²SCAN0 relaxation (66 atoms, 9 k-points, 11 steps): 4.3 min on 32 vCPUs (AMD EPYC)"}, {"method": "r²SCANh", "program": "our DFT code", "values": {}, "volume_above_measured_percent": 1.1, "vCPU_hours": 5.2, "longest_run": "Our DFT code, r²SCANh single point with band energies (66 atoms, 9 k-points, bands at 1 k-point): 3.0 min on 32 vCPUs (Intel Xeon)"}, {"method": "HSE06, corrected for spin–orbit coupling", "program": "our DFT code", "structure_from": "HSE06", "spin_orbit_shift_from": {"formation energy": "r²SCAN+SOC in our DFT code"}, "values": {"formation energy": -1.196}, "vCPU_hours": 3.0, "longest_run": "Our DFT code, HSE06+SOC single point (66 atoms, 9 k-points): 4.8 min on 32 vCPUs (AMD EPYC)", "notes_on_the_results": {"notes": ["Its formation energy is from fcc Pb (space group Fm-3m), bcc V (space group Im-3m, ferromagnetic in the lowest state that our search found in HSE06, unlike the real metal; the moments lower it by about 35 meV per atom), trigonal Se (space group P3_121) and O₂ molecules."]}}]}, "without_a_value": [{"methods": ["AM05 in VASP"], "why": "It ran, and gave no value of this that we count. Its report says: Elemental O couldn't be calculated in AM05, so there is no formation energy."}, {"methods": ["r²SCAN in ABINIT"]}, {"methods": ["r²SCAN-L in VASP"], "why": "Our set-up doesn't run it."}, {"methods": ["OFR2 in VASP"], "why": "Our set-up doesn't run it."}]}